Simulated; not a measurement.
{"formula": "KNaTeO3·3H2O", "space_group": "P31c", "property": "lattice thermal conductivity", "of": {"temperature_K": 600}, "method": {"name": "the phonons' Boltzmann equation with three-phonon, four-phonon and isotope scattering, and wave-like tunnelling between branches, on forces from r²SCAN", "program": "The DFT code, phono3py 4.13 and FourPhonon 1.3, with our own scripts for the force constants", "known_error": "In our tests near 300 K, some in PBEsol, crystals that were too anharmonic for this method or had imaginary modes came out at 0.3 to 4 times the measured value."}, "notes": ["An element's sites are numbered in the order in which the structure lists them.", "Wavevectors q are in the reciprocal axes of the conventional cell.", "The values leave out spin–orbit coupling.", "The remaining notes are on the crystal's structure and ground state.", "The gap in r²SCAN is typically 20 to 30% too narrow, by our tests."], "caution": "Some of these results are doubtful; see the notes after them.", "structure": {"cell": {"a": 6.518, "c": 8.863}, "sites": [["K", "2b", "1/3", "2/3", 0], ["Na", "2b", "1/3", "2/3", 0.4283], ["H", "6c", 0.0232, 0.4319, 0.707], ["H", "6c", 0.0565, 0.6829, 0.6971], ["Te", "2a", 0, 0, 0.4694], ["O", "6c", 0.0049, 0.5491, 0.2648], ["O", "6c", 0.0937, 0.2888, 0.5657]], "relaxed_in": "r²SCAN", "starting_structure": "a measured one from the Crystallography Open Database"}, "values": {"conductivity_W_per_m_K": null}, "ground_state": {"method": "r²SCAN", "program": "dft", "energy_above_hull_meV_per_atom": 0, "magnetic_order": "none"}, "notes_on_the_results": {"notes": ["The conductivity isn't settled, since in displacements as large as thermal motion's at 600 K the cubic forces are 30.3% of the harmonic ones, and we trust force constants of the lattice at rest only up to 30%. The fitted force constants give no imaginary phonon.", "Its phonons' widths are on average 31.5% of their frequencies, counting none as over 100%, where we trust this perturbation theory only up to 8%. Without four-phonon scattering, whose calculated rates are unsure once they are so high, the mean width would be 9.6%. The solution itself came to 1.87 W/(m K), as a mean over directions. That and the figures below may be far off, and count as no values. In our tests, crystals that were too anharmonic mostly came out at 0.4 to 0.9 times their measured conductivities, but CuI at 4 times. The force constants were fitted to the forces in 48 randomly displaced supercells, with Born charges found by perturbation theory with r²SCAN.", "By direction, the solution came to 1.98 W/(m K) in the plane of a and b, and 1.64 along c.", "The heat capacity is 2.85 MJ/(m³ K). In displacements as large as classical thermal motion's, the cubic forces are 30% of the harmonic ones. The strongest bonds set that figure, which says little of a loosely held atom. Over all the modes, most of which carry little heat, the phonons' widths are on average 31.5% of their frequencies, and would be 9.6% without four-phonon scattering. Four-phonon collisions make 26% of the scattering of those that carry the heat.", "Half of the heat is carried by phonons below 39 cm⁻¹, and nine tenths below 97, in a spectrum that reaches 3431 and whose widest gap runs from 1717 to 3236. Half is carried by free paths of over 5.0 nm, in modes that hold 0.41% of the heat capacity. Half is carried by phonons that are faster than 2.3 km/s, and half by those that live longer than 1.8 ps. These medians follow whichever modes still carry the heat, so more scattering can raise them.", "By frequency, 52% of the heat is carried below 40 cm⁻¹, and from there, in steps of 20 cm⁻¹, the shares are 28, 8, 2, 2, 1, 1 and 1%, with 4% above 180. By branch, counted from the lowest at each wavevector, the first 6 carry 29, 24, 26, 3, 5 and 1%, and the other 84 together 12%.", "These are the 8 modes with the largest shares of the heat on this mesh of 245 wavevectors, each with its number of equivalent wavevectors, its frequency, speed and lifetime, and their joint share: branch 3 at q = (1/7, 0, 0), ×6, 34 cm⁻¹, 3.8 km/s, 3.0 ps, 7.8%; branch 3 at q = (0, 0, 1/5), ×2, 29 cm⁻¹, 3.8 km/s, 9.0 ps, 7.4%; branch 1 at q = (1/7, 0, 0), ×6, 20 cm⁻¹, 2.3 km/s, 7.1 ps, 7.0%; branch 3 at q = (1/7, 0, 1/5), ×12, 46 cm⁻¹, 3.6 km/s, 1.6 ps, 6.3%; branch 1 at q = (1/7, 0, 1/5), ×12, 24 cm⁻¹, 2.1 km/s, 3.9 ps, 5.3%; branch 2 at q = (1/7, 0, 1/5), ×12, 27 cm⁻¹, 2.3 km/s, 3.1 ps, 4.9%; branch 2 at q = (1/7, 0, 0), ×6, 22 cm⁻¹, 2.6 km/s, 3.9 ps, 4.6%; branch 1 at q = (1/7, 1/7, 0), ×6, 35 cm⁻¹, 2.4 km/s, 3.0 ps, 2.2%. The modes nearest Γ also stand for the longer waves that the mesh misses, so their shares, and those of the lowest frequencies, depend on the mesh. The four-phonon rates are sampled at random, so the lifetime and share of a mode that is scattered mostly that way can be far off.", "It would be 7% higher without four-phonon scattering, the same with one isotope of each element, and the same by relaxation times, which treat every collision as resisting the flow. Tunnelling between modes gives 83% of it, or 1.5 W/(m K), which is left out of the shares of the heat above. Our own correction for the longest sound waves, which phono3py's mesh samples poorly, gives 3% of the conductivity. In grains of 100 nm, whose walls scatter every phonon, it is 1.84 W/(m K), or 98% as much. That includes 1.5 W/(m K) of tunnelling, which was calculated again with the walls' scattering added to the modes' widths. Of the heat in those grains, tunnelling aside, half is carried below 40 cm⁻¹ and nine tenths below 104, and the lowest three branches carry 77%. With tunnelling, the conductivity within such a grain is 1.96 W/(m K) along a, 1.96 along b and 1.61 along c. Tunnelling isn't calculated again for the mean values without four-phonon scattering and with one isotope of each element, but is held at 1.5 W/(m K).", "By the fitted force constants, the lowest optical mode at Γ is 58 cm⁻¹, moving the atoms mostly perpendicular to c, with 70% of its kinetic energy on Te and 23% on O (15% on O2); and the lowest mode of the waves that double the cell, at A, is 44 cm⁻¹, moving the atoms mostly perpendicular to c, with 53% of its kinetic energy on Te, 28% on O (16% on O2 and 13% on O1) and 11% on K. A mode can be low because its atoms are heavy, so these shares needn't show which atom is held most loosely.", "At 600 K its phonons are strongly damped. Heat then also shifts their frequencies, which is left out, and can change the value by a third or more. The widths and the four-phonon share may be too high, and the conductivity too low, since the crystal has stiff bonds, with phonons up to 3431 cm⁻¹, and where such bonds swing, as in a molecular ion, this method can overstate four-phonon scattering. Hydrogen's zero-point motion is large, and its effect on the force constants is left out. In our test, r²SCAN gave LiH 1.5 times its measured conductivity, and NaH 3 times a pressed pellet's.", "A separate calculation of its harmonic spectrum, by frozen waves, found no imaginary mode at its own wavevectors."]}, "run_times": {"this_property": ["Drawing of randomly displaced supercells: 2 s on 4 vCPUs (Intel Xeon).", "r²SCAN single point, 52 runs: from 6 s (90 atoms, 4 k-points) to 20 s (150 atoms, 6 k-points) on 16 vCPUs (AMD EPYC), summing to 11 min.", "r²SCAN DFPT permittivity and Born charges with their ground state (30 atoms, 24 k-points, further k-points of its own for the field's response): 12 s on 16 vCPUs (AMD EPYC).", "phono3py and FourPhonon, phonon Boltzmann transport with three-phonon scattering and randomly sampled four-phonon processes, after a fit of force constants to given forces (30 atoms, 245 three-phonon q-points): 5.8 min on 16 vCPUs (AMD EPYC).", "Together these used 4.5 vCPU-hours."]}}